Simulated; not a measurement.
{"formula": "Mo2CrSi", "space_group": "Ama2", "property": "magnetocrystalline anisotropy and orbital moments", "method": {"name": "r²SCAN with spin–orbit coupling, in the projected form, by second variation, summed by tetrahedra, without the spins' canting", "program": "dft", "known_error": "On 20 ferromagnetic metals in our tests, given their measured structures and orders, it had the measured easy direction for 16 and the anisotropy constant within a factor of two for 10, but another order can reverse its sign. r²SCAN has no unique form for spins that can tilt. On 60 random magnets with small cells, in the DFT code but with smearing, older PAW data and coarser k-meshes, the spin–orbit part in its multicollinear form, which we trust less, differed from the projected form's by a median of 21%, and had the other sign for 6."}, "notes": ["The anisotropy is for 0 K, and includes the dipolar energy. We haven't tested the orbital moments against measurements.", "An element's sites are numbered as they come in the structure.", "The remaining notes are on the crystal's structure and ground state.", "r²SCAN puts the magnetic metals Cr, Fe and Co too low in energy beside many of their compounds, so one that has been made can seem unstable, most of all where that element is among its competing phases.", "r²SCAN can give a metal moments that are too large, or that the real one lacks, and can choose the wrong order."], "caution": "Some of these results are doubtful; see the notes after them.", "structure": {"cell": {"a": 4.852, "b": 6.714, "c": 6.725}, "sites": [["Mo", "4a", 0, 0, 0], ["Mo", "4b", 0.25, 0.1253, 0.3736], ["Cr", "4b", 0.25, 0.3769, 0.1216], ["Si", "4b", 0.25, 0.2435, 0.7496]], "relaxed_in": "r²SCAN", "starting_structure": "a calculated one from the Open Quantum Materials Database"}, "values": {"anisotropy_constant_MJ_per_m3": 0.012, "anisotropy_energy_meV_per_magnetic_atom": 0.004, "easy_axis": "c", "hard_axis": "a", "direction_is_clear_of_the_k_point_error": false, "orbital_moments_μB": {"spins along c": {"Cr": -0.002}, "spins along b": {"Cr": 0.002}}}, "ground_state": {"method": "r²SCAN", "program": "dft", "energy_above_hull_meV_per_atom": 64, "magnetic_order": "antiferromagnetic"}, "notes_on_the_results": {"notes": ["In the calculated order, spins are opposed in all of the Cr–Cr pairs at 2.94 Å. The real crystal's pattern can be another.", "Spin–orbit coupling is added to the collinear state by second variation. In r²SCAN the spin moments within atomic spheres are Mo2 ±0.22, Cr ±1.35 μB.", "The easiest direction comes out as c. Spins along b cost 0.0040 meV per magnetic atom more, and along a, the hardest, 0.0534. The barrier between the first two is K = 0.0117 MJ/m³, to within about 0.0272 from the k-points and how they are summed. K is too near its error, so which direction is easier isn't settled.", "In meV per magnetic atom, the energy along b less that along c is made of +0.0054 from spin–orbit coupling in second variation with smearing, −0.0049 from removing the smearing and +0.0035 from the dipolar fields between the atoms (without a sample's shape). Half the change in each element's spin–orbit energy is Mo −0.0170, Cr +0.0210, Si +0.0005. That splits what two elements cause together equally between them, and would add up to the first part if second order were exact. The shares leave out what removing the smearing adds, so they are at best a rough guide to which element causes the anisotropy.", "Orbital moments are means over a site's atoms, projected on orthogonalised (Löwdin) atomic orbitals, in second variation, and positive where parallel to the atom's spin.", "The elements' parts nearly cancel, so second variation may be far off a self-consistent result.", "The dipolar part is summed over the spin density of the run without spin–orbit coupling. It leaves out each atom's field on itself, taking an atom to be all the points that lie nearest to it. With touching spheres as the atoms, it would be +0.0032 meV per magnetic atom, in place of +0.0035.", "In its projected form, r²SCAN sees the spin density only along the direction that is being tested, so a tilt of the spins away from that direction has no exchange field. Symmetry lets the spins cant when they lie along some of these directions. The projected form leaves out the energy of that canting, which can exceed the whole anisotropy, and reverse its sign.", "The finest k-mesh has 10,368 points. The directions' energies are summed on it by tetrahedra, which have no smearing but converge more slowly with the k-mesh. The density, the spin and orbital moments and the elements' shares have a Gaussian smearing of 0.1 eV. The PAW data and the cutoff, of 528 eV, are the defaults of the DFT code."]}, "run_times": {"this_property": ["r²SCAN single point (8 atoms, 384 k-points, spin-polarised): 59 s on 8 vCPUs (Intel Xeon).", "NumPy and SciPy, dipolar sum over the spin density: 5 s on 8 vCPUs (Intel Xeon).", "r²SCAN single point with force-theorem magnetic anisotropy, continued from the converged state, 2 runs (8 atoms, 384 k-points, spin-polarised): 7.2 min (3,072-point k-mesh for the non-self-consistent bands) and 11 min (10,368-point k-mesh for the non-self-consistent bands) on 8 vCPUs (Intel Xeon).", "Together these used 2.6 vCPU-hours."]}}